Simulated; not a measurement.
{"formula": "WNi6Pt5", "space_group": "Immm", "property": "magnetic ground state among collinear orders", "method": {"name": "r²SCAN", "program": "dft", "known_error": "On metals of V to Ni other than oxides and halides in our tests, it told rightly whether a magnet has a net moment or is an antiferromagnet in 82 of 96, made strong magnets' net moments 14% too large on average, and gave moments to 13 of 22 that have no magnetic order. Its competing phases and elements may have used any of our builds. Put on one zero, their energies agreed within 0.13 meV per atom in nine of ten, but about one magnetic run in fifty ended in another state."}, "notes": ["The moments are spins alone, and a site's is that within a sphere whose radius is about 0.4 of its atom's shortest bond.", "A label such as Ni1 counts that element's sites, in the structure's order.", "The values with spin–orbit coupling rest on a further run, with no atom moved and the spins started along c. All the others leave it out.", "Moments that are too large can reverse the polarisation's sign, as they do in iron.", "In our tests r²SCAN made most magnetic metals' net moments too large, a few by over half. A weak moment can be several times too large, and even a large one may not be real."], "caution": "Some of these results are doubtful; see the notes after them.", "structure": {"cell": {"a": 3.809, "b": 7.131, "c": 11.457}, "sites": [["W", "2a", 0, 0, 0], ["Ni", "4h", 0, 0.2526, 0.5], ["Ni", "8l", 0, 0.248, 0.1648], ["Pt", "2d", 0.5, 0, 0.5], ["Pt", "4i", 0, 0, 0.3347], ["Pt", "4j", 0.5, 0, 0.1614]], "relaxed_in": "r²SCAN", "starting_structure": "a calculated one from the Alexandria database"}, "values": {"magnetic_order": "ferromagnetic", "kind_of_order_is_decided_in_this_method": true, "net_moment_μB_per_formula_unit": 2.95, "magnetisation_T": 0.22, "site_moments_μB": {"W": -0.14, "Ni1": 0.39, "Ni2": 0.42, "Pt1": 0.21, "Pt2": 0.24, "Pt3": 0.11}, "spin_polarisation_at_fermi_level_percent": -39, "with_spin_orbit": {"sizes_of_spin_moments_μB": {"Ni": 0.37, "Pt": {"from": 0.1, "to": 0.21}}, "net_spin_moment_μB_per_formula_unit": 2.65}, "without_it_on_the_same_k_points": {"sizes_of_spin_moments_μB": {"Ni": 0.4, "Pt": {"from": 0.11, "to": 0.24}}, "net_spin_moment_μB_per_formula_unit": 2.91}, "list_of_orders": [{"order": "parallel spins", "energy_meV_per_magnetic_atom": 0}, {"order": "spins opposed in all of the Ni1–Ni2 pairs at 2.68 Å and all of the Ni1–Ni1 pairs at 6.04 Å (0.3 μB on Ni and no moment on Pt)", "energy_meV_per_magnetic_atom": 7.3}, {"order": "no moments", "energy_meV_per_magnetic_atom": 10.3}]}, "ground_state": {"method": "r²SCAN", "program": "dft", "energy_above_hull_meV_per_atom": 48}, "notes_on_the_results": {"notes": ["By their coarse meshes of k-points, the list's energies can be several meV off.", "The polarisation is averaged over about 0.1 eV, and is negative since it favours the minority spin.", "DFT often gives a metal weak moments that the real one lacks, so this one's may not be real.", "This is the lowest state found from 15 collinear starts. The list's distances and energies, per magnetic atom, are from rougher runs with fewer k-points, on the structure relaxed from parallel spins. With the two compared states relaxed and with the full k-points, the best other state (spins opposed in all of the Ni1–Ni1 pairs at 6.04 Å) lies 6.8 meV per magnetic atom higher. The atoms that count as magnetic here are all of the Ni and 3/5 of the Pt."]}}